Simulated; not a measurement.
{"formula": "La2AgInS5", "space_group": "Cmc2_1", "property": "infrared spectrum", "method": {"name": "r²SCAN, from the harmonic vibrations at Γ and the Born charges", "program": "dft", "known_error": "In our tests of r²SCAN on 200 measured infrared and Raman lines of 41 crystals, half of the frequencies were within 1.6% and nine in ten within 7%, soft ones worst, but no intensity was compared with a measurement."}, "notes": ["By symmetry, the optical modes are 9A2, seen in Raman spectra alone; and 17A1 + 8B1 + 17B2, seen in both Raman and infrared spectra.", "Only a few kinds of bond are examined in naming a mode's motion, so it may also stretch others.", "The lines are at their harmonic, transverse frequencies. Stability away from Γ wasn't calculated. Intensities are areas, averaged over directions and for a mole of the formula as it's written. A relative one has the largest as 100, and is null where symmetry forbids the line. Brackets give the direction of the field that is absorbed. Only the main shares of the kinetic energy are given.", "The remaining notes are on the crystal's structure and ground state.", "r²SCAN puts Cu's and Ag's filled d levels too high, so such a compound's gap is typically 0.6 to 1.1 eV too narrow, and can close."], "caution": "Some of these results are doubtful; see the notes after them.", "values": {"infrared_active_lines": 42, "strongest_line_cm-1": 172, "its_intensity_km_per_mol": 801, "total_intensity_km_per_mol": 4368, "highest_polar_longitudinal_frequency_cm-1": 342, "lines": [{"frequency_cm-1": 23, "symmetry": "B2 (∥ b)", "relative_intensity": 0, "raman_active": true, "kinetic_energy": "Ag 91%"}, {"frequency_cm-1": 28, "symmetry": "A1 (∥ c)", "relative_intensity": 0, "raman_active": true, "kinetic_energy": "Ag 80%"}, {"frequency_cm-1": 43, "symmetry": "A2", "relative_intensity": null, "raman_active": true, "kinetic_energy": "Ag 76%"}, {"frequency_cm-1": 47, "symmetry": "A1 (∥ c)", "relative_intensity": 2, "raman_active": true, "kinetic_energy": "La 75%, S 16%"}, {"frequency_cm-1": 54, "symmetry": "B1 (∥ a)", "relative_intensity": 0, "raman_active": true, "kinetic_energy": "Ag 80%"}, {"frequency_cm-1": 55, "symmetry": "A2", "relative_intensity": null, "raman_active": true, "kinetic_energy": "La 69%, S 24%"}, {"frequency_cm-1": 58, "symmetry": "A1 (∥ c)", "relative_intensity": 1, "raman_active": true, "kinetic_energy": "Ag 40%, In 37%"}, {"frequency_cm-1": 65, "symmetry": "B2 (∥ b)", "relative_intensity": 0, "raman_active": true, "kinetic_energy": "La 62%, In 26%"}, {"frequency_cm-1": 71, "symmetry": "B1 (∥ a)", "relative_intensity": 0, "raman_active": true, "kinetic_energy": "La 41%, In 39%, S 19%"}, {"frequency_cm-1": 73, "symmetry": "A2", "relative_intensity": null, "raman_active": true, "kinetic_energy": "La 78%"}, {"frequency_cm-1": 77, "symmetry": "A2", "relative_intensity": null, "raman_active": true, "kinetic_energy": "In 73%"}, {"frequency_cm-1": 77, "symmetry": "A1 (∥ c)", "relative_intensity": 2, "raman_active": true, "kinetic_energy": "Ag 37%, La 35%, In 17%"}, {"frequency_cm-1": 78, "symmetry": "B1 (∥ a)", "relative_intensity": 0, "raman_active": true, "kinetic_energy": "La 69%, In 23%"}, {"frequency_cm-1": 80, "symmetry": "B2 (∥ b)", "relative_intensity": 2, "raman_active": true, "kinetic_energy": "Ag 70%, La 15%"}, {"frequency_cm-1": 88, "symmetry": "B2 (∥ b)", "relative_intensity": 6, "raman_active": true, "kinetic_energy": "In 50%, La 38%"}, {"frequency_cm-1": 101, "symmetry": "B2 (∥ b)", "relative_intensity": 0, "raman_active": true, "kinetic_energy": "La 89%"}, {"frequency_cm-1": 108, "symmetry": "A1 (∥ c)", "relative_intensity": 1, "raman_active": true, "kinetic_energy": "La 46%, S 28%, In 22%"}, {"frequency_cm-1": 112, "symmetry": "A1 (∥ c)", "relative_intensity": 2, "raman_active": true, "kinetic_energy": "In 42%, La 35%, S 19%"}, {"frequency_cm-1": 115, "symmetry": "B2 (∥ b)", "relative_intensity": 10, "raman_active": true, "kinetic_energy": "In 58%, La 22%, S 18%"}, {"frequency_cm-1": 123, "symmetry": "B2 (∥ b)", "relative_intensity": 0, "raman_active": true, "kinetic_energy": "La 77%, S 20%"}, {"frequency_cm-1": 125, "symmetry": "A2", "relative_intensity": null, "raman_active": true, "kinetic_energy": "S 84%, La 16%", "motion": "stretches Ag–S"}, {"frequency_cm-1": 128, "symmetry": "A1 (∥ c)", "relative_intensity": 0, "raman_active": true, "kinetic_energy": "La 89%"}, {"frequency_cm-1": 132, "symmetry": "B1 (∥ a)", "relative_intensity": 15, "raman_active": true, "kinetic_energy": "S 84%", "motion": "stretches Ag–S"}, {"frequency_cm-1": 145, "symmetry": "A1 (∥ c)", "relative_intensity": 64, "raman_active": true, "kinetic_energy": "S 81%, La 16%", "motion": "stretches In–S"}, {"frequency_cm-1": 155, "symmetry": "B2 (∥ b)", "relative_intensity": 42, "raman_active": true, "kinetic_energy": "S 77%, La 17%"}, {"frequency_cm-1": 161, "symmetry": "B1 (∥ a)", "relative_intensity": 50, "raman_active": true, "kinetic_energy": "S 91%"}, {"frequency_cm-1": 164, "symmetry": "A2", "relative_intensity": null, "raman_active": true, "kinetic_energy": "S 90%"}, {"frequency_cm-1": 170, "symmetry": "A1 (∥ c)", "relative_intensity": 0, "raman_active": true, "kinetic_energy": "S 77%, La 19%"}, {"frequency_cm-1": 172, "symmetry": "B1 (∥ a)", "relative_intensity": 100, "raman_active": true, "kinetic_energy": "S 86%"}, {"frequency_cm-1": 175, "symmetry": "A2", "relative_intensity": null, "raman_active": true, "kinetic_energy": "S 98%"}, {"frequency_cm-1": 181, "symmetry": "B2 (∥ b)", "relative_intensity": 59, "raman_active": true, "kinetic_energy": "S 88%"}, {"frequency_cm-1": 182, "symmetry": "A1 (∥ c)", "relative_intensity": 81, "raman_active": true, "kinetic_energy": "S 86%"}, {"frequency_cm-1": 190, "symmetry": "A1 (∥ c)", "relative_intensity": 9, "raman_active": true, "kinetic_energy": "S 85%"}, {"frequency_cm-1": 192, "symmetry": "B1 (∥ a)", "relative_intensity": 1, "raman_active": true, "kinetic_energy": "S 97%", "motion": "stretches Ag–S"}, {"frequency_cm-1": 193, "symmetry": "A2", "relative_intensity": null, "raman_active": true, "kinetic_energy": "S 92%", "motion": "stretches Ag–S"}, {"frequency_cm-1": 202, "symmetry": "B2 (∥ b)", "relative_intensity": 25, "raman_active": true, "kinetic_energy": "S 90%"}, {"frequency_cm-1": 219, "symmetry": "B2 (∥ b)", "relative_intensity": 0, "raman_active": true, "kinetic_energy": "S 93%"}, {"frequency_cm-1": 233, "symmetry": "A1 (∥ c)", "relative_intensity": 0, "raman_active": true, "kinetic_energy": "S 93%", "motion": "stretches Ag–S"}, {"frequency_cm-1": 239, "symmetry": "B2 (∥ b)", "relative_intensity": 2, "raman_active": true, "kinetic_energy": "S 95%"}, {"frequency_cm-1": 243, "symmetry": "A1 (∥ c)", "relative_intensity": 15, "raman_active": true, "kinetic_energy": "S 85%", "motion": "stretches In–S"}, {"frequency_cm-1": 253, "symmetry": "B2 (∥ b)", "relative_intensity": 9, "raman_active": true, "kinetic_energy": "S 90%", "motion": "stretches In–S"}, {"frequency_cm-1": 268, "symmetry": "A1 (∥ c)", "relative_intensity": 0, "raman_active": true, "kinetic_energy": "S 95%"}, {"frequency_cm-1": 275, "symmetry": "B2 (∥ b)", "relative_intensity": 2, "raman_active": true, "kinetic_energy": "S 89%"}, {"frequency_cm-1": 283, "symmetry": "B2 (∥ b)", "relative_intensity": 0, "raman_active": true, "kinetic_energy": "S 93%", "motion": "stretches Ag–S"}, {"frequency_cm-1": 284, "symmetry": "A1 (∥ c)", "relative_intensity": 2, "raman_active": true, "kinetic_energy": "S 95%", "motion": "stretches Ag–S"}, {"frequency_cm-1": 292, "symmetry": "B2 (∥ b)", "relative_intensity": 7, "raman_active": true, "kinetic_energy": "S 97%"}, {"frequency_cm-1": 297, "symmetry": "A1 (∥ c)", "relative_intensity": 6, "raman_active": true, "kinetic_energy": "S 83%", "motion": "stretches In–S"}, {"frequency_cm-1": 310, "symmetry": "A1 (∥ c)", "relative_intensity": 2, "raman_active": true, "kinetic_energy": "S 98%", "motion": "stretches In–S"}, {"frequency_cm-1": 323, "symmetry": "B2 (∥ b)", "relative_intensity": 3, "raman_active": true, "kinetic_energy": "S 84%", "motion": "stretches In–S"}, {"frequency_cm-1": 327, "symmetry": "B1 (∥ a)", "relative_intensity": 20, "raman_active": true, "kinetic_energy": "S 85%, In 15%", "motion": "stretches In–S"}, {"frequency_cm-1": 328, "symmetry": "A2", "relative_intensity": null, "raman_active": true, "kinetic_energy": "S 86%", "motion": "stretches In–S"}]}, "structure": {"cell": {"a": 4.091, "b": 17.466, "c": 11.437}, "sites": [["Ag", "4a", 0, 0.2283, 0], ["La", "4a", 0, 0.1166, 0.2901], ["La", "4a", 0, 0.1264, 0.67], ["In", "4a", 0, 0.4131, 0.4665], ["S", "4a", 0, 0.0313, 0.0553], ["S", "4a", 0, 0.3, 0.3269], ["S", "4a", 0, 0.3071, 0.6462], ["S", "4a", 0, 0.3691, 0.9837], ["S", "4a", 0, 0.4872, 0.2716]], "relaxed_in": "r²SCAN", "starting_structure": "a calculated one from the Alexandria database"}, "ground_state": {"method": "r²SCAN", "program": "dft", "energy_above_hull_meV_per_atom": 34, "magnetic_order": "none"}, "notes_on_the_results": {"notes": ["The second strongest line, at 182 cm⁻¹, is 81% as strong as the strongest, so a small error could make them change places.", "The Born charges, as means over directions and each element's atoms, are 1.08 for Ag, 4.35 for La, 3.37 for In and −2.63 for S. A line's dipole needn't follow from the mean Born charges, since their principal values run from 0.70 to 1.38 for Ag and from −3.41 to −1.57 for S."]}, "run_times": {"this_property": ["r²SCAN DFPT Γ-point phonons, permittivity and Born charges with their ground state (18 atoms, 40 k-points, further k-points of its own for the field's response): 95 s on 16 vCPUs (Intel Xeon)."]}}